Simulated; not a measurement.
{"formula": "Ni2Al2Si", "space_group": "P-3m1", "property": "relaxed structure and formation energy", "method": {"name": "r²SCAN", "program": "dft", "known_error": "On alloys and other crystals with few anions or none in our tests, it missed measured formation enthalpies by 0.05 eV per atom and volumes by 1.5% on average. Its competing phases and elements may have used any of our builds. Put on one zero, their energies agreed within 0.13 meV per atom in nine of ten, but about one magnetic run in fifty ended in another state."}, "notes": ["A learned potential took the relaxation's first steps, and DFT finished it. No distortion of lower symmetry was looked for, except any that an order of spins or orbitals brings, so the crystal may be unstable against one.", "The hull is built from a list of measured and predicted phases of these elements, in the same method. Most of those were relaxed by a learned potential and then loosely by DFT, which in a few left the potential's cell as it was.", "In our tests the cohesive energies of 22 transition metals missed by 0.4 eV per atom on average, and a compound carries its elements' errors in proportion.", "The states at the Fermi level are averaged over about 0.1 eV.", "The formation energy is relative to ferromagnetic fcc Ni, fcc Al and diamond Si."], "structure": {"cell": {"a": 3.9, "c": 4.904}, "sites": [["Ni", "2d", "1/3", "2/3", 0.1465], ["Al", "2d", "1/3", "2/3", 0.6481], ["Si", "1a", 0, 0, 0]], "relaxed_in": "r²SCAN", "before_relaxation": {"source": "a calculated one from the Alexandria database", "space_group": "P-3m1", "cell": {"a": 3.938, "c": 4.941}, "sites": [["Ni", "2d", "1/3", "2/3", 0.1463], ["Al", "2d", "1/3", "2/3", 0.6459], ["Si", "1a", 0, 0, 0]]}}, "values": {"formation_energy_eV_per_atom": -0.586, "energy_above_hull_meV_per_atom": 15, "cohesive_energy_eV_per_atom": 4.82, "band_gap_eV": 0.0, "states_at_fermi_level_per_eV_per_atom": 0.24, "unenhanced_sommerfeld_coefficient_mJ_per_K2_per_mol_of_atoms": 0.56, "density_g_per_cm3": 5.13, "volume_Å3_per_atom": 12.92, "magnetic_order": "none", "dimensions_of_bonding": 3, "is_polar": false, "nearest_neighbours_Å": {"Ni–Si": 2.36, "Ni–Al": 2.44}, "neighbours": {"Ni": "3 Si at 2.36 Å, 5 Al (1 at 2.44, 1 at 2.46 and 3 at 2.47 Å) and 3 Ni at 2.67 Å", "Al": "5 Ni (1 at 2.44, 1 at 2.46 and 3 at 2.47 Å), 3 Al at 2.68 Å and 3 Si at 2.84 Å", "Si": "6 Ni at 2.36 Å and 6 Al at 2.84 Å"}, "shortest_distances_of_other_pairs_Å": {"Si–Si": 3.9}, "lowest_mixture_of_other_formulas": [{"formula": "Ni4Al3Si5", "space_group": "P-43m", "share_of_atoms": 0.48, "formation_energy_eV_per_atom": -0.512, "structure_is_from": "our own calculations"}, {"formula": "Ni3Al4", "space_group": "Ia-3d", "share_of_atoms": 0.28, "formation_energy_eV_per_atom": -0.654, "structure_is_from": "the Materials Project"}, {"formula": "NiAl", "space_group": "Pm-3m", "share_of_atoms": 0.24, "formation_energy_eV_per_atom": -0.676, "structure_is_from": "the Materials Project"}], "energy_above_that_mixture_meV_per_atom": 5}, "notes_on_the_results": {"notes": ["The crystal lies 15 meV per atom above another structure of this formula, one from our own calculations in space group P3m1. That structure has a formation energy of −0.601 eV per atom and 12.9 Å³ per atom, and is listed with 5 atoms in its primitive cell. On its own mesh of k-points, that structure's gap is zero in r²SCAN.", "The relaxed crystal is itself among the listed phases, one from Alexandria.", "No lower state came from starting with parallel spins."]}, "run_times": {"relaxation_and_ground_state": ["The learned potential PET-OMat, first guess at the structure, which DFT may not use (5 atoms): 9 s on 4 vCPUs (Intel Xeon).", "r²SCAN single point, 5 runs (5 atoms): from 3 s (144 k-points, spin-polarised) to 9 s (486 k-points, spin-polarised, light settings) on 4 vCPUs, summing to 31 s.", "r²SCAN relaxation (5 atoms, 800 k-points, 6 steps): 11 s on 4 vCPUs (Intel Xeon 6975P-C).", "r²SCAN single point with band energies (5 atoms, 800 k-points, bands at 394 k-points): 16 s on 4 vCPUs (Intel Xeon Platinum 8375C).", "Together these used 4.5 vCPU-minutes."]}}